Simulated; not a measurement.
{"title": "Selective deposition: the packing of a layer of SiMe(NMe₂)₃ [tris(dimethylamino)(methyl)silane] on bare TiN(100)", "series": [{"series": "Selective deposition: a layer of SiMe(NMe₂)₃ [tris(dimethylamino)(methyl)silane] on each surface", "what_changes": "the surface"}, {"series": "Selective deposition: a layer of each inhibitor on bare TiN(100)", "what_changes": "the inhibitor"}], "layer": "a layer of SiC₇H₂₀N₃ from SiMe(NMe₂)₃, held by C–Ti and N–Ti bonds", "equation": "SiMe(NMe₂)₃ → SiC₇H₂₀N₃* + ½ H₂", "notation": "A star marks what is bound to the surface.", "method": {"slab": "The slab was cut from the bulk crystal, with 4 atomic layers. The lowest 2 are held at the bulk's places. Its pattern was then repeated in a wider cell. For this record DFT relaxed all but the 80 held atoms of the slab's 160 (Ti₈₀N₈₀), in a periodic cell of 13.36 by 13.36 Å at 90° (1.78 nm²) that is 25 Å high.", "dft": "Plane-wave PAW DFT, with a cutoff of 510 eV (around which the plane waves fade out), a 2×2 mesh of k-points shifted from Γ by 0.5 and 0.5 of a step, Gaussian smearing of 0.2 eV and a dipole correction. Each gas is one molecule in a box, at the same cutoff. Structures were converged on r²SCAN+rVV10's own forces, nearly always to 0.04 eV/Å, and to 0.1 unless a doubt says otherwise, by our optimiser, in which a learned potential only chooses the next point. Each energy is then a single point with a search for lower electronic states, magnetic ones included. The values in optB88-vdW, rev-vdW-DF2 and RPBE are such single points on r²SCAN+rVV10's structures, and not those methods' own minima or saddles. RPBE has no dispersion term, so can put a state that dispersion binds, as it does a large adsorbed molecule, far too high.", "form": "Its form is the product of a first reaction on the clean face: scission of one of its C–H bonds on the face's metal atoms. The hydrogen that it leaves on the face is taken to go as H₂, with no barrier calculated. The fragment may well go on to lose more, which this layer leaves out.", "search": "Molecules were added one at a time, from 309 starts in all, which the potential PET-MAD (PET-MAD-S 1.6, learned from r²SCAN without spin), with D3(BJ) added, relaxed and ranked. The molecules could change their sites, and evenly spaced starts were tried too. The best were also annealed from 450 K with a second learned potential. At each listed coverage DFT took a few steps from the best few of each search, and relaxed the lowest. A lower packing may exist."}, "known_errors": ["This method's transition states missed our check against measurements: r²SCAN+rVV10 put 18 of 19, mostly of small molecules on silicon and metals, lower against the gas than experiments do, and was off by 0.38 eV on average (76% of their mean size, or 3.7 decades in a rate at 250 °C), and rev-vdW-DF2 by 0.30 eV (59%). A second check judged r²SCAN+rVV10's mean errors by pass marks that we fixed beforehand. Its measurements are mostly of small molecules, and its desorptions mostly of weakly bound ones, near 200 K. The 55 free-energy barriers to desorption from metals were 22% off, mostly too high, which passes, but is no better than guessing one value for all (rev-vdW-DF2 was 30% off, mostly too low, and misses). Without Au and Ag r²SCAN+rVV10's error is 32%, which would miss. The 31 on bare oxides and graphite were 18% off, which passes (rev-vdW-DF2 was 29% off, and misses). The 20 prefactors of desorption were 1.5 decades off, mostly too high, which only just passes, but is no better than guessing one value for all. The 16 free-energy barriers to a first reaction on metals were 26% off, mostly too low, which misses (rev-vdW-DF2 was 26% off, mostly too low, and misses). The 14 free-energy barriers to a layer's decomposition on metals were 51% off, mostly too high, which misses, and is no better than guessing one value for all (rev-vdW-DF2 was 50% off, and misses). The worst was four times too high, in a perfect layer that left its fragments no free site, and 3 more layers gave no value. The 10 chances that a precursor reacts at a collision were 4.2 decades off, too high in 8, which misses, and is no better than guessing one value for all (rev-vdW-DF2 was 4.0 decades off, too high in 8, and misses). About half of those references are our estimates from the dose that saturates a face, whereas the calculation is for its best site. The 12 chances that H₂ or CH₄ reacts at a collision with a metal were 1.6 decades off, too high in 12, which passes (rev-vdW-DF2 was 1.0 decades off, too high in 10, and passes). The 43 full layers' densities were 27% off, which misses. On metals the outcome was right for 42 of 43 molecules that react on heating, and 18 of 27 that leave whole, which misses. Another 5 of its slowest cases hadn't ended. No rate was checked for a precursor of Mo, Ru or Hf, on a native oxide, or for any precursor on a layer.", "Of 30 random early layers that were searched again, twice as hard and from another seed, 28 (nine on conductors) were compared in r²SCAN+rVV10, as the other two had since been given another form. The full layer's count changed in 10 (36%), by one molecule in seven and by two in three, so its density is rough. At the same coverage the mean energy of adding moved by 0.05 eV on average (4% of its mean size), either way. The first molecule's moved by over 0.1 eV in five, and by 0.69 eV (32%) at most.", "Every molecule takes one form, that of the first on the clean face, and counts only if it lies about as close to the face as that. Later reactions, such as further bonds to the face or cross-links, are left out, as are the barriers to adding each molecule. The cell holds a whole number of molecules, so the density comes in steps of 0.56 per nm². A real layer has disorder and gaps that so small a cell can't show.", "Energies are electronic ones, extrapolated to no smearing, with no zero-point, thermal or entropy terms and no spin–orbit coupling. They hold for this slab and coverage, and the slab's size wasn't varied for this case.", "These are calculated steps on ideal slabs, and no forecast of whether or where a film grows, even where the methods agree. A rule that we built on such steps called 22 of 50 published cases of selective deposition rightly (44%), where always saying “no selectivity” gets 25."], "doubts": ["Some of these results are doubtful; see the notes after them."], "coverages": {"about": "An energy of adding is the equation's, for each molecule that was added since the row before, and is negative where that is favourable. Heights are those of each molecule's top atom above the clean face's four highest heavy atoms. The hidden share and the widest opening (a circle's diameter) are of the molecules' van der Waals spheres, seen from straight above. The spacing is the mean distance to the nearest molecule's foot. Charges are Bader's, for each molecule's largest fragment. All but the energies are r²SCAN+rVV10's.", "in_order": [{"molecules": 0, "per_nm2": 0.0, "dipole_e_Å": -0.25, "work_function_eV": 2.81}, {"molecules": 1, "per_nm2": 0.6, "energy_of_adding_eV": {"r²SCAN+rVV10": -0.92, "rev-vdW-DF2": -0.54, "optB88-vdW": -0.81, "RPBE": 1.79}, "bonds_to_the_face": {"C–Ti": {"for_each_molecule": 1.0, "mean_Å": 2.21}, "N–Ti": {"for_each_molecule": 2.0, "mean_Å": 2.44}}, "heights_Å": [5.5], "spacing_Å": 13.4, "hidden_share": 0.33, "widest_opening_Å": 9.6, "charge_e": -0.61, "dipole_e_Å": 0.12, "work_function_eV": 2.42}, {"molecules": 2, "per_nm2": 1.1, "is": "the full layer", "bonds_to_the_face": {"C–Ti": {"for_each_molecule": 1.0, "mean_Å": 2.22}, "N–Ti": {"for_each_molecule": 2.0, "mean_Å": 2.45}}, "heights_Å": [5.5, 5.5], "spacing_Å": 9.4, "hidden_share": 0.67, "widest_opening_Å": 4.4, "charge_e": -0.63, "dipole_e_Å": 0.34, "work_function_eV": 2.19}, {"molecules": 3, "per_nm2": 1.7, "is": "one more than the full layer", "bonds_to_the_face": {"C–Ti": {"for_each_molecule": 1.0, "mean_Å": 2.22}, "N–Ti": {"for_each_molecule": 1.3, "mean_Å": 2.46}}, "heights_Å": [5.4, 5.5, 8.1], "spacing_Å": 5.8, "hidden_share": 0.85, "widest_opening_Å": 4.4, "charge_e": -0.59, "dipole_e_Å": 0.12, "work_function_eV": 2.4}]}, "full_layer": {"criterion": "By our own criterion the layer is full once further molecules would each gain over 0.5 eV less than the first, on average. That is the least limit that we use.", "molecules": 2, "per_nm2": 1.1, "count_by_each_method_among_the_listed_coverages": {"r²SCAN+rVV10": 2, "rev-vdW-DF2": 2, "optB88-vdW": 2, "RPBE": 3}}, "values": [{"quantity": "the energy of adding the first molecule", "eV": {"r²SCAN+rVV10": -0.92, "rev-vdW-DF2": -0.54, "optB88-vdW": -0.81, "RPBE": 1.79}, "agreement": "The slab's 3 methods with dispersion agree on the sign, and span 0.38 eV, or 41% of r²SCAN+rVV10's value. RPBE, without dispersion, has the opposite sign to r²SCAN+rVV10."}, {"quantity": "the mean energy of adding a molecule, up to the full layer", "eV": {"r²SCAN+rVV10": -0.98, "rev-vdW-DF2": -0.61, "optB88-vdW": -0.92, "RPBE": 1.79}, "agreement": "The slab's 3 methods with dispersion agree on the sign, and span 0.37 eV, or 38% of r²SCAN+rVV10's value. RPBE, without dispersion, has the opposite sign to r²SCAN+rVV10."}], "notes": ["On a 3×3 mesh of k-points, r²SCAN+rVV10 moves the first molecule's energy by -0.06 eV (6%).", "On a 3×3 mesh of k-points, r²SCAN+rVV10 moves the full layer's mean energy by -0.06 eV (6%).", "optB88-vdW's values are less sure, since the program warned of the cell with 1 molecule, the cell with 2 molecules, the cell with 3 molecules and the layer with a hole (density in vacuum).", "rev-vdW-DF2's values are less sure, since the program warned of the cell with 1 molecule, the cell with 2 molecules, the cell with 3 molecules and the layer with a hole (density in vacuum).", "RPBE's values are less sure, since the program warned of the cell with 1 molecule, the cell with 2 molecules, the cell with 3 molecules and the layer with a hole (density in vacuum)."], "structure": {"about": "The full layer as r²SCAN+rVV10 relaxed it, in Å, without the hydrogens on carbon. The vacuum lies along +z.", "cell_in_the_plane": [[13.36, 0.0], [0.0, 13.36]], "molecules": ["Si 9.81 10.87 15.51; C 9.51 11.33 17.31; C 11.96 9.17 14.65; N 10.78 9.46 15.48; C 10.71 8.58 16.64; C 7.15 11.62 15.30; N 8.14 10.63 14.81; C 7.66 9.32 15.29; C 12.02 12.36 15.25; N 10.63 12.27 14.75; C 9.99 13.56 15.08", "Si 3.12 4.18 15.50; C 2.83 4.64 17.31; C 5.27 2.48 14.65; N 4.08 2.77 15.46; C 3.99 1.88 16.62; C 0.47 4.97 15.29; N 1.45 3.97 14.81; C 0.95 2.66 15.29; C 5.34 5.66 15.26; N 3.95 5.58 14.75; C 3.33 6.88 15.09"], "atoms_of_the_face_that_they_are_bonded_to": "Ti 12.02 9.37 12.44; Ti 8.03 10.68 12.35; Ti 10.68 12.04 12.34; Ti 1.35 4.00 12.35; Ti 4.00 5.36 12.34; Ti 5.34 2.69 12.44"}, "notes_on_the_results": {"doubts": ["By r²SCAN+rVV10 this form wouldn't be taken up in 100 s at 100 Pa and then stay for a second, between 100 and 300 °C, so the layer may not form.", "The program warned of the cell with 1 molecule (density in vacuum).", "The program warned of the cell with 2 molecules (density in vacuum).", "The program warned of the cell with 3 molecules (density in vacuum)."]}, "run_times": ["search for a layer's packing with the learned potential PET-MAD and D3(BJ), 5 runs (191 to 315 atoms): 431 to 1,442 s each on 32 vCPUs (Intel Xeon).", "r²SCAN+rVV10 relaxation, with the learned potential PET-MAD choosing the steps, 3 runs (160 to 191 atoms): 111 to 289 s each on 16 vCPUs (AMD EPYC).", "r²SCAN+rVV10 single point, with a search for lower electronic states, 7 runs (160 to 284 atoms): 1,051 to 3,191 s each on 16 vCPUs (AMD EPYC, Intel Xeon).", "anneals by molecular dynamics, and relaxations with a learned potential, and not DFT, 4 runs (191 to 284 atoms): 142 to 206 s each on one shared H100.", "r²SCAN+rVV10 start of a relaxation, with the learned potential PET-MAD choosing the steps, 20 runs (191 to 284 atoms): 202 to 1,824 s each on 16 vCPUs (AMD EPYC, Intel Xeon).", "r²SCAN+rVV10 relaxation of a molecule in the DFT code, with the learned potential PET-MAD choosing the steps (32 atoms): 93 s on 16 vCPUs (Intel Xeon).", "r²SCAN+rVV10 single point of a molecule in the DFT code, with a search for lower electronic states (32 atoms): 83 s on 16 vCPUs (Intel Xeon).", "r²SCAN+rVV10 relaxation of a molecule in the DFT code, with the learned potential PET-MAD choosing the steps (2 atoms): 13 s on 8 vCPUs (AMD EPYC).", "r²SCAN+rVV10 single point of a molecule in the DFT code, with a search for lower electronic states (2 atoms): 14 s on 8 vCPUs (AMD EPYC).", "search for a layer's weakest molecule with the learned potential PET-MAD and D3(BJ) (222 atoms): 33 s on 16 vCPUs (Intel Xeon).", "rev-vdW-DF2 single point, with a search for lower electronic states, 4 runs (160 to 253 atoms): 430 to 1,243 s each on 16 vCPUs (AMD EPYC, Intel Xeon).", "optB88-vdW single point, with a search for lower electronic states, 4 runs (160 to 253 atoms): 386 to 1,614 s each on 16 vCPUs (AMD EPYC, Intel Xeon).", "RPBE single point, with a search for lower electronic states, 4 runs (160 to 253 atoms): 523 to 1,462 s each on 16 vCPUs (AMD EPYC, Intel Xeon).", "rev-vdW-DF2 single point of a molecule in the DFT code, with a search for lower electronic states (32 atoms): 61 s on 16 vCPUs (Intel Xeon).", "optB88-vdW single point of a molecule in the DFT code, with a search for lower electronic states (32 atoms): 26 s on 16 vCPUs (AMD EPYC).", "RPBE single point of a molecule in the DFT code, with a search for lower electronic states (32 atoms): 35 s on 16 vCPUs (Intel Xeon).", "rev-vdW-DF2 single point of a molecule in the DFT code, with a search for lower electronic states (2 atoms): 14 s on 8 vCPUs (AMD EPYC).", "optB88-vdW single point of a molecule in the DFT code, with a search for lower electronic states (2 atoms): 14 s on 8 vCPUs (AMD EPYC).", "RPBE single point of a molecule in the DFT code, with a search for lower electronic states (2 atoms): 7 s on 8 vCPUs (AMD EPYC).", "r²SCAN+rVV10 single point, with a search for lower electronic states, 3 runs (160 to 222 atoms): 759 to 2,719 s each on 32 vCPUs (AMD EPYC, Intel Xeon)."]}